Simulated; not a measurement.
{"title": "On BaF₂(111), one Ba atom takes 1 Me₂amd in exchange for the surface's halide", "sort": "ligand exchange", "process": "A model of a step in thermal atomic layer etching. Materials and reagents are varied systematically, so this pair needn't be a known or workable etch.", "surface": "BaF₂(111). The reacting atom is one of the top Ba atoms, chosen for its low coordination. It starts with 7 F as neighbours, of which no F is terminal.", "notation": "Each energy is that of its equation's right side less the left, so it's negative where energy is released. What isn't in square brackets is a gas. Me₂amd is N,N'-dimethylacetamidinate.", "series": [{"series": "On fluorides and fluorinated surfaces, a metal atom takes 1 Me₂amd in exchange for the surface's halide", "what_changes": "the surface", "here": "BaF₂(111)"}, {"series": "On the (111) face of a fluorite difluoride, a metal atom takes 1 Me₂amd in exchange for the surface's halide", "what_changes": "the compound", "here": "BaF₂"}, {"series": "On BaF₂(111), one Ba atom takes 1 of an anionic ligand in exchange for the surface's halide", "what_changes": "the ligand", "here": "Me₂amd"}, {"series": "On BaF₂(111), one Ba atom takes one Me₂amd after another", "what_changes": "their number", "here": 1}], "method": {"slab": "The slab was cut from the crystal, at r²SCAN+rVV10's lattice, as a stoichiometric and nonpolar one whose ending the learned potential PET-MAD chose. Both its sides were relaxed in r²SCAN+rVV10 before its lowest atoms were held. For this record DFT relaxed all but the 18 held atoms of the slab's 81 (Ba₂₇F₅₄), in a periodic cell of 13.07 by 13.07 Å at 60° (1.48 nm²) that is 27.5 Å high.", "dft": "Plane-wave PAW DFT in our DFT code, with a cutoff of 570 eV (around which the plane waves fade out), the Γ point alone, Gaussian smearing of 0.02 eV and a dipole correction. Each gas is one molecule in a box, at the same cutoff. Structures were converged on r²SCAN+rVV10's own forces, to 0.03 eV/Å unless a doubt says otherwise, by our optimiser, in which a learned potential only chooses the next point. Each energy is then a single point with a search for lower electronic states, magnetic ones included. The values in HSE06-D3(BJ), rev-vdW-DF2, RPBE and ωB97M-V are such single points on r²SCAN+rVV10's structures, and not those methods' own minima or saddles. RPBE has no dispersion term, so can put a state that dispersion binds, as it does a large adsorbed molecule, far too high.", "search": "Each changed surface was searched with the potential PET-MAD-S 1.6, learned from r²SCAN without spin, with D3(BJ) added, in 144 to 480 relaxations from random starts, short hot dynamics, ligands placed anew and hops of anions. Only forms in which every ligand is whole and bonded to the reacting atom, and no other metal atom has moved by over 1.6 Å, were counted. Those counts include a deeper search, from new starts and with more moves of anions, for the surface without its Ba atom and 2 F. The vacancy was also searched without the limit on moves, which gained 0.1 eV at most. Molecules' shapes and spins were searched with the learned potential OrbMol-v2. DFT relaxed the lowest one or few of each, and its own lowest is given. A lower form may exist.", "crystal": "The bulk crystal is BaF₂ in the space group Fm-3m, relaxed in r²SCAN+rVV10, with a 6×6×6 mesh of k-points."}, "known_errors": ["This sort missed our check against the temperatures at which chlorosilanes and TiCl₄ begin to etch fluoride powders, which tests only an order. Over 17 cases, the energy of an atom's whole removal from one flat face in r²SCAN+rVV10 put 28 of 38 like pairs (74%) in the measured order, where the mark was 75% and chance gives 50%. Those cases rest on seven slabs, and no other ligand or sort of surface was tested.", "A search with twice the effort and another seed led DFT to a form of one of the changed surfaces over 0.1 eV lower in 11 of 46 repeated cases (by up to 1.33 eV). Those repeats were made without any deeper search. On halides, slabs with 1.5 to 2.1 times the atoms changed 12 cases' energies by 0.076 eV on average (2.1% of their mean size), and by at most 0.22. VASP, on the same structures and where it found the same total moments, changed 26 cases' energies by 0.035 eV on average (1.3% of their mean size), and by at most 0.18. A finer k-mesh changed 24 cases' energies by 0.007 eV on average (0.2% of their mean size), and by at most 0.08.", "With two or more ligands on the atom, one search alone can miss a far lower form. ", "Molecules and crystals passed our check of the changes between like cases, against measured or tabulated enthalpies, which include the vibrations that these energies lack. r²SCAN+rVV10's mean errors, with their shares of the enthalpies' mean size, were 0.17 eV (5%) for 19 sublimations of halides, 0.10 eV (9%) for 13 gaseous dimers and adducts, 0.31 eV (33%) for 9 gas reactions that each exchange two to four F for Cl (half of it from InF₃ alone) and 0.33 eV (35%) for 4 reactions that form gaseous acetylacetonates. In the first two groups its values mostly lie above the enthalpies. On r²SCAN+rVV10's structures the four shares were 4, 8, 50 and 52% in HSE06-D3(BJ); 11, 10, 39 and 46% in rev-vdW-DF2; 43, 42, 41 and 53% in RPBE; 4, 5, 35 and 24% in ωB97M-V.", "Energies are electronic ones, extrapolated to no smearing, with no zero-point, thermal or entropy terms and no spin–orbit coupling. They hold for this slab and coverage, and the slab's size wasn't varied for this case.", "These are differences between minima. No barrier was calculated, nor any decomposition of the ligands, and each gas is the one written molecule, though some would condense or form larger ones."], "values": [{"quantity": "energy to take up the last ligand from its acid", "definition": "[the starting surface] + H(Me₂amd) → [the surface with 1 Me₂amd on its Ba atom and 1 F fewer] + HF", "eV": {"r²SCAN+rVV10": 1.31, "HSE06-D3(BJ)": 1.15, "rev-vdW-DF2": 1.36, "RPBE": 2.02, "ωB97M-V": 1.3}, "agreement": "The 4 methods with dispersion agree on the sign, and span 0.21 eV, or 16% of r²SCAN+rVV10's value. RPBE, without dispersion, has the same sign as r²SCAN+rVV10."}, {"quantity": "energy for the atom to leave with its ligands", "definition": "[the surface with 1 Me₂amd on its Ba atom and 1 F fewer] → [the surface without its Ba atom and 2 F] + BaF(Me₂amd)", "eV": {"r²SCAN+rVV10": 5.32, "HSE06-D3(BJ)": 5.3, "rev-vdW-DF2": 4.78, "RPBE": 3.03, "ωB97M-V": 5.51}, "agreement": "The 4 methods with dispersion agree on the sign, and span 0.73 eV, or 14% of r²SCAN+rVV10's value. RPBE, without dispersion, has the same sign as r²SCAN+rVV10."}, {"quantity": "energy for the atom to leave as its plain halide", "definition": "[the starting surface] → [the surface without its Ba atom and 2 F] + BaF₂", "eV": {"r²SCAN+rVV10": 5.99, "HSE06-D3(BJ)": 5.87, "rev-vdW-DF2": 5.5, "RPBE": 4.29, "ωB97M-V": 6.19}, "agreement": "The 4 methods with dispersion agree on the sign, and span 0.69 eV, or 12% of r²SCAN+rVV10's value. RPBE, without dispersion, has the same sign as r²SCAN+rVV10."}, {"quantity": "energy of the whole removal from this site", "definition": "[the starting surface] + H(Me₂amd) → [the surface without its Ba atom and 2 F] + BaF(Me₂amd) + HF", "eV": {"r²SCAN+rVV10": 6.63, "HSE06-D3(BJ)": 6.44, "rev-vdW-DF2": 6.14, "RPBE": 5.05, "ωB97M-V": 6.8}, "agreement": "The 4 methods with dispersion agree on the sign, and span 0.66 eV, or 10% of r²SCAN+rVV10's value. RPBE, without dispersion, has the same sign as r²SCAN+rVV10."}, {"quantity": "energy of the whole removal from the bulk crystal", "definition": "[one Ba atom's share of the bulk crystal] + H(Me₂amd) → BaF(Me₂amd) + HF", "eV": {"r²SCAN+rVV10": 4.68, "HSE06-D3(BJ)": 4.6, "rev-vdW-DF2": 4.33, "RPBE": 3.54, "ωB97M-V": 4.76}, "agreement": "The 4 methods with dispersion agree on the sign, and span 0.43 eV, or 9% of r²SCAN+rVV10's value. RPBE, without dispersion, has the same sign as r²SCAN+rVV10."}], "states": {"about": "All of these are r²SCAN+rVV10's, unless a key names another method. An atom's number is its place in the cell, and a bonded neighbour is any atom within about 1.3 times the sum of the covalent radii. A slab's gap and edges are those of the whole thin slab at its k-points, surface states and underside included, so they aren't the material's own. Where a molecule has no bound empty level, its LUMO is a state of its box. The dipole is the whole cell's, and is positive where its positive end is on top. Numbers differ from state to state. Positions are those of the reacting atom, its ligands and their bonded neighbours, or of the atoms around a vacancy, with the vacuum along +z.", "each": [{"state": "the starting surface", "formula": "Ba₂₇F₅₄", "bonded_neighbours_Å": {"Ba26": "F46 2.64, F64 2.64, F66 2.64, F72 2.64, F37 2.67, F51 2.67, F59 2.68"}, "bonds_that_tie_it_to_the_surface_Å": {"Ba26": [2.64, 2.64, 2.64, 2.64, 2.67, 2.67, 2.68]}, "bader_charges_e": {"Ba26": 1.72}, "gap_eV": {"r²SCAN+rVV10": 6.94, "HSE06-D3(BJ)": 7.97}, "band_edges_from_the_vacuum_eV": {"r²SCAN+rVV10": {"highest_filled": -7.68, "lowest_empty": -0.74}, "HSE06-D3(BJ)": {"highest_filled": -8.71, "lowest_empty": -0.74}}, "dipole_e_Å": 0.0, "positions_Å": "Ba26 4.36 7.55 13.90; F37 2.18 8.80 12.99; F46 4.36 7.55 11.26; F51 6.54 8.80 12.99; F59 4.36 5.03 12.99; F64 4.36 10.06 14.69; F66 2.18 6.29 14.70; F72 6.53 6.29 14.69"}, {"state": "the surface with 1 Me₂amd on its Ba atom and 1 F fewer", "formula": "Ba₂₇C₄H₉N₂F₅₃", "other_starts_relaxed_by_dft_lie_higher_by_eV": [0.0, 0.0, 0.0], "bonded_neighbours_Å": {"Ba26": "F64 2.65, F66 2.65, F37 2.68, F51 2.69, F59 2.69, F46 2.70, N85 3.00, N81 3.00, C83 3.15"}, "bonds_that_tie_it_to_the_surface_Å": {"Ba26": [2.65, 2.65, 2.68, 2.69, 2.69, 2.7]}, "ligands'_bonds_to_metal_atoms_Å": ["Me₂amd: N81–Ba20 2.95, N81–Ba26 3.00, C83–Ba26 3.15, N85–Ba19 2.93, N85–Ba26 3.00"], "rise_from_its_starting_place_Å": 0.09, "bader_charges_e": {"Ba26": 1.69, "N81": -1.28, "N85": -1.28, "sum over the ligands": -0.82}, "gap_eV": {"r²SCAN+rVV10": 3.73, "HSE06-D3(BJ)": 4.24}, "band_edges_from_the_vacuum_eV": {"r²SCAN+rVV10": {"highest_filled": -4.45, "lowest_empty": -0.71}, "HSE06-D3(BJ)": {"highest_filled": -4.96, "lowest_empty": -0.72}}, "dipole_e_Å": 0.06, "positions_Å": "Ba19 6.50 3.71 13.93; Ba20 8.75 7.61 13.93; Ba26 4.37 7.54 13.98; F37 2.20 8.79 13.01; F46 4.37 7.54 11.28; F51 6.55 8.76 12.98; F59 4.40 5.05 12.98; F64 4.36 10.09 14.70; F66 2.16 6.28 14.71; N81 6.62 7.59 15.97; C82 6.96 8.80 16.70; C83 5.88 6.68 16.61; C84 5.40 6.89 18.03; N85 5.50 5.59 15.95; C86 4.63 4.67 16.67; H87 6.09 9.44 16.91; H88 7.47 8.62 17.65; H89 7.65 9.40 16.10; H90 5.81 6.12 18.69; H91 4.32 6.80 18.09; H92 5.68 7.86 18.44; H93 4.49 3.76 16.09; H94 5.02 4.36 17.65; H95 3.63 5.09 16.86"}, {"state": "H(Me₂amd)", "formula": "C₄H₁₀N₂", "other_starts_relaxed_by_dft_lie_higher_by_eV": [0.05], "bonded_neighbours_Å": {"H1": "N2 1.00"}, "bader_charges_e": {"H1": 0.39, "N6": -1.24}}, {"state": "HF", "formula": "HF", "bonded_neighbours_Å": {"H1": "F2 0.92"}, "bader_charges_e": {"H1": 0.72, "F2": -0.72}}, {"state": "the surface without its Ba atom and 2 F", "formula": "Ba₂₆F₅₂", "other_starts_relaxed_by_dft_lie_higher_by_eV": [0.3, 0.53], "bonded_neighbours_Å": {"F36": "Ba22 2.51, Ba24 2.61, Ba5 2.62", "F50": "Ba20 2.52, Ba26 2.61, Ba12 2.62", "F58": "Ba25 2.57, Ba19 2.57, Ba16 2.67", "F45": "Ba16 2.54, Ba5 2.54, Ba12 2.54", "F62": "Ba24 2.49, Ba26 2.49", "Ba22": "F36 2.51, F52 2.56, F28 2.57, F65 2.59, F43 2.64, F67 2.64", "Ba20": "F50 2.52, F52 2.55, F51 2.57, F64 2.59, F69 2.64, F67 2.64", "Ba25": "F56 2.52, F61 2.56, F58 2.57, F63 2.59, F66 2.63, F43 2.64"}, "gap_eV": {"r²SCAN+rVV10": 5.94, "HSE06-D3(BJ)": 6.9}, "dipole_e_Å": 0.22, "positions_Å": "Ba20 8.79 7.68 13.81; Ba22 13.00 7.68 13.81; Ba25 15.29 3.61 13.82; F36 15.06 8.87 12.99; F45 17.43 7.53 10.93; F50 6.73 8.87 12.99; F58 17.43 4.80 13.03; F62 17.43 10.73 15.13"}, {"state": "BaF(Me₂amd)", "formula": "BaC₄H₉N₂F", "bonded_neighbours_Å": {"Ba1": "F2 2.22, N7 2.61, N3 2.61, C5 3.03"}, "bader_charges_e": {"Ba1": 1.6, "F2": -0.82, "N3": -1.31, "N7": -1.3}, "homo_lumo_gap_eV": {"r²SCAN+rVV10": 3.45, "HSE06-D3(BJ)": 3.65}, "positions_Å": "Ba1 10.61 9.38 10.30; F2 10.33 11.02 11.76; N3 8.53 7.87 9.79; C4 7.62 6.91 10.36; C5 8.22 8.49 8.65; C6 6.94 8.21 7.89; N7 9.08 9.39 8.18; C8 8.76 10.10 6.96; H9 8.04 6.54 11.30; H10 6.63 7.32 10.60; H11 7.46 6.03 9.72; H12 7.16 7.93 6.86; H13 6.33 9.11 7.85; H14 6.35 7.41 8.34; H15 7.82 10.67 7.02; H16 9.55 10.82 6.74; H17 8.68 9.44 6.08"}, {"state": "BaF₂", "formula": "BaF₂", "bonded_neighbours_Å": {"Ba1": "F3 2.21, F2 2.21"}, "bader_charges_e": {"Ba1": 1.63, "F3": -0.81}}]}, "run_times": ["r²SCAN+rVV10 relaxation in our DFT code, with the learned potential PET-MAD choosing the steps, 11 runs (78 to 95 atoms): 27 to 149 s each on 16 vCPUs (AMD EPYC, Intel Xeon).", "r²SCAN+rVV10 single point in our DFT code, with a search for lower electronic states, 11 runs (78 to 95 atoms): 38 to 260 s each on 16 vCPUs (AMD EPYC, Intel Xeon, Intel Xeon 6975P-C).", "search for low forms with the learned potential PET-MAD and D3(BJ), 5 runs (78 to 95 atoms): 835 to 1,252 s each on 16 vCPUs (AMD EPYC, Intel Xeon).", "search for low forms with the learned potential PET-MAD and D3(BJ) (81 atoms): 1,353 s on 32 vCPUs (AMD EPYC).", "rev-vdW-DF2 single point in our DFT code, with a search for lower electronic states, 4 runs (78 to 95 atoms): 28 to 164 s each on 16 vCPUs (AMD EPYC, Intel Xeon).", "RPBE single point in our DFT code, with a search for lower electronic states, 4 runs (78 to 95 atoms): 19 to 133 s each on 16 vCPUs (AMD EPYC, Intel Xeon).", "HSE06-D3(BJ) single point in our DFT code, with a search for lower electronic states, 2 runs (78 to 81 atoms): 11 to 14 s each on one H200.", "ωB97M-V single point in our DFT code, with a search for lower electronic states, 3 runs (78 to 81 atoms): 24 to 29 s each on one H200.", "HSE06-D3(BJ) single point in our DFT code, with a search for lower electronic states, 2 runs (78 to 95 atoms): 15 s each on one H100.", "ωB97M-V single point in our DFT code, with a search for lower electronic states (95 atoms): 41 s on one H100.", "search for a molecule's low forms with the learned potential OrbMol-v2, 4 runs (2 to 17 atoms): 9 to 80 s each on 8 vCPUs (AMD EPYC, Intel Xeon).", "r²SCAN+rVV10 relaxation of a molecule in our DFT code, with the learned potential OrbMol-v2 choosing the steps, 5 runs (2 to 17 atoms): 12 to 40 s each on 16 vCPUs (AMD EPYC).", "r²SCAN+rVV10 single point of a molecule in our DFT code, with a search for lower electronic states, 5 runs (2 to 17 atoms): 32 to 159 s each on 8 vCPUs (AMD EPYC, Intel Xeon).", "rev-vdW-DF2 single point of a molecule in our DFT code, with a search for lower electronic states, 4 runs (2 to 17 atoms): 18 to 127 s each on 8 vCPUs (AMD EPYC, Intel Xeon).", "RPBE single point of a molecule in our DFT code, with a search for lower electronic states, 4 runs (2 to 17 atoms): 9 to 92 s each on 8 vCPUs (AMD EPYC, Intel Xeon).", "HSE06-D3(BJ) single point of a molecule in our DFT code, with a search for lower electronic states (16 atoms): 27 s on 16 vCPUs (AMD EPYC).", "ωB97M-V single point of a molecule in our DFT code, with a search for lower electronic states (16 atoms): 129 s on 16 vCPUs (AMD EPYC).", "HSE06-D3(BJ) single point of a molecule in our DFT code, with a search for lower electronic states, 2 runs (2 to 3 atoms): 19 to 23 s each on 8 vCPUs (AMD EPYC).", "ωB97M-V single point of a molecule in our DFT code, with a search for lower electronic states, 2 runs (2 to 3 atoms): 58 to 66 s each on 8 vCPUs (AMD EPYC).", "HSE06-D3(BJ) single point of a molecule in our DFT code, with a search for lower electronic states (17 atoms): 12 s on one H100.", "ωB97M-V single point of a molecule in our DFT code, with a search for lower electronic states (17 atoms): 25 s on one H100.", "r²SCAN+rVV10 single point of the bulk crystal in our DFT code, with a search for lower electronic states (3 atoms): 4 s on 16 vCPUs (AMD EPYC).", "rev-vdW-DF2 single point of the bulk crystal in our DFT code, with a search for lower electronic states (3 atoms): 3 s on 16 vCPUs (AMD EPYC).", "RPBE single point of the bulk crystal in our DFT code, with a search for lower electronic states (3 atoms): 4 s on 16 vCPUs (AMD EPYC).", "HSE06-D3(BJ) single point of the bulk crystal in our DFT code, with a search for lower electronic states (3 atoms): 32 s on 16 vCPUs (AMD EPYC).", "ωB97M-V single point of the bulk crystal in our DFT code, with a search for lower electronic states (3 atoms): 19 s on one H200."]}